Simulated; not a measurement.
{"formula": "Sr2GaTaO6", "space_group": "I4/m", "property": "point defect", "of": {"defect": "W on Ta's site"}, "method": {"name": "r²SCAN supercell at one k-point, searched from several starting structures in PBEsol, relaxed in VASP, given its energies by single points in our DFT code, corrected for its size, and set against HSE06's band edges", "program": "VASP 6.6.1 for the supercells' structures, with our DFT code for their energies, our DFT code for the band edges and the permittivity, and pydefect 0.10.1 for the correction", "known_error": "Twenty donors' levels were 0.15 eV from measured ones on average, but the seven deeper than 0.1 eV were 0.4 off and the worst 1.4; formation energies were 0.5 eV off for Schottky and Frenkel pairs, nearly all in halides, and a like calculation of neutral oxygen vacancies was 0.8 eV off. All those tests but the oxygen vacancies' had VASP's energies for the supercells, and not our DFT code's. The cells weren't relaxed again in our DFT code, which would usually change the energies only slightly. A capture's relaxation and emission peak are more sensitive to that."}, "notes": ["Charges from +1 to −3 were calculated, in a supercell of 60 atoms whose images lie 9.6 Å apart. There, at one mean-value k-point, away from Γ, VASP relaxed 15 defect structures with PBEsol, and then, with r²SCAN, the best at each charge that the defect held. A relaxation stops, often at its first step in the second functional, once it is predicted to gain under 4 meV more in the first or 8 meV in the second, and that gain is counted. One that runs out of steps may have up to 50 meV left. The size correction (after Kumagai and Oba) uses a static permittivity of 25 to 27 by axis.", "Spin–orbit coupling is left out, though it is strong in the 5d shell of W, so any level or spin that involves that shell is less sure.", "The remaining notes are on the crystal's structure and ground state.", "In a wide-gap oxide of Ti, V, Nb, Ta, Mo or W, the gap in r²SCAN is typically 0 to 15% below the measured edge of absorption, by our tests.", "With spin–orbit coupling a gap in r²SCAN is usually too narrow, so it needn't be nearer the real one than the gap without."], "caution": "Some of these results are doubtful; see the notes after them.", "structure": {"cell": {"a": 5.561, "c": 7.927}, "sites": [["Sr", "4d", 0, 0.5, 0.25], ["Ga", "2a", 0, 0, 0], ["Ta", "2b", 0, 0, 0.5], ["O", "4e", 0, 0, 0.2503], ["O", "8h", 0.2222, 0.2777, 0]], "relaxed_in": "r²SCAN", "starting_structure": "a measured one from the Crystallography Open Database"}, "values": {"host_band_gap_eV": 5.66, "stable_charges": [1, 0, -1, -2], "further_charges_may_be_stable": true, "transition_levels": [{"charges": "+1/0", "above_valence_band_eV": 4.06, "below_conduction_band_eV": 1.6}, {"charges": "0/-1", "above_valence_band_eV": 4.49, "below_conduction_band_eV": 1.17}, {"charges": "-1/-2", "above_valence_band_eV": 5.49, "below_conduction_band_eV": 0.17}], "formation_energy_with_fermi_level_at_valence_band_top_eV": {"+1": -3.35, "0": 0.71, "-1": 5.2, "-2": 10.69, "-3": 17.07}, "formation_energy_with_fermi_level_in_mid_gap_eV": -0.52, "growth_for_these_energies": {"favours_the_defect": "most", "chemical_potentials_from_elements_at_0_K_eV": {"W": -0.23, "Ta": -3.38}, "in_equilibrium_with": ["solid WGa₄ (structure by analogy)", "solid SrGa₂O₄ from the Materials Project", "solid SrWO₄ from the Materials Project", "solid Sr₇W₄O₁₉ from the Materials Project"]}, "unpaired_electrons": {"+1": 0, "0": 1, "-1": 2, "-2": 1}, "capture_of_a_carrier": {"charge_before": 0, "captures": "hole", "zero_phonon_line_eV": 4.06, "relaxation_energy_eV": 0.97, "mean_phonon_energy_meV": 84, "huang_rhys_factor": 11.5, "classical_barrier_to_nonradiative_capture_eV": 2.48, "emission_peak_if_radiative_eV": 3.09, "emission_width_at_300_K_eV": 0.7}}, "ground_state": {"method": "r²SCAN", "program": "our DFT code", "energy_above_hull_meV_per_atom": 0, "magnetic_order": "none"}, "notes_on_the_results": {"notes": ["Aligned by the mean electrostatic potential, HSE06's valence-band top lies 0.76 eV below r²SCAN's, and its conduction-band bottom 0.32 eV above r²SCAN's, whose gap is 4.59 eV with the supercell's settings. These values leave out spin–orbit coupling, which narrows the ground state's gap by 0.11 eV. Unless it is said below, a deep level stays put while those edges move, so its depth changes by that edge's shift.", "The formation energies and levels are from single points in our DFT code with r²SCAN, at the same k-point, on the structures that VASP relaxed: the perfect cell's and the defect's at charges of +1, 0, −1, −2 and −3. The elements' energies are our DFT code's too, as the chemical potentials are. The structures, the spins, the orbitals that decide which states count and the relaxation that follows a capture are VASP's. So are r²SCAN's own gap and band edges above, and the energy by which the perfect crystal traps a carrier, which therefore compares only roughly with the energies here.", "At a charge of +1, it has 6 O at 1.93 Å, where Ta had 6 O at 1.98 Å. At a charge of 0, with one unpaired electron and 79% of the atoms' spin on one W, it has 6 O at 1.92 to 2.00 Å, where Ta had 6 O at 1.98 Å. At a charge of −1, with two unpaired electrons and 85% of the atoms' spin on one W, it has 6 O at 2.01 to 2.07 Å, where Ta had 6 O at 1.98 Å. At a charge of −2, with one unpaired electron and 84% of the atoms' spin on one W, it has 6 O at 2.08 Å, where Ta had 6 O at 1.98 Å.", "At a charge of 0 the defect can capture a hole from the valence-band top, which frees 4.06 eV. The atoms then move, by 1.7 amu^½ Å in mass-weighted distance, and give 0.97 eV to phonons, so the emission peaks at 3.09 eV. Of that relaxation, 0.44 eV is the correction for the cell's size, mostly for the ions' polarisation beyond it. The motion and its forces are only those within the cell. By the forces that set off that motion, the phonons' mean energy is 84 meV, and so the Huang–Rhys factor is 11. That makes the band 0.67 eV wide at half its height in the cold, and 0.70 eV at 300 K. The two states' parabolas cross 2.5 eV up, which is the classical barrier to capture without light. Any error in HSE06's gap passes into these energies. Stiff modes rule the phonons' mean energy, so the Huang–Rhys factor is a lower bound. This isn't the light of a transition within W's own d or f shells, which wasn't calculated. The hole is taken from its band's edge, though by this method it first traps itself in this crystal, by 0.38 eV, which would lower the zero-phonon line by as much. In our tests in GaN, this method's emission peaks were 0.15 to 0.9 eV too low.", "Where W has a partly filled d or f shell, its levels are less sure, since r²SCAN misplaces such a shell. At a charge of −3 a state with four unpaired electrons lay lowest in PBEsol, but had some of its charge in a band. So the one that was kept, with no unpaired electrons, may be an excited state, and that charge more stable than it seems. That near the conduction-band bottom, and at so high a charge, (−1/−2) may not lie in the gap at all, given the error of the correction for the cell's size.", "O₂ is taken as no richer than at 1000 K and 1 bar, and all else is at 0 K. With the Fermi level less than 3.35 eV above the valence-band top, or less than 0.46 eV below the conduction-band bottom, its energy is below zero, so it would form until it had pushed the Fermi level back.", "At a charge of −3, where it isn't stable, the last carriers may be the band's own, which only so small a cell holds near the defect. The level (−1/−2) lies inside r²SCAN's own conduction band, and would leave the gap if it moved with that edge to HSE06's. By this method, the last electron at a charge of −2 is bound hardly more deeply, if at all, than one that traps itself in the perfect crystal, which gains 0.56 eV with its self-interaction avoided. So it may belong or pass to the host, and that charge may not be stable. Each charge's spin was chosen at a k-point that splits degenerate levels, and in PBEsol unless another came close there, so a higher one may be the true one. Only the nearest neighbours are listed, so longer bonds may be left out. In such a compound of Ta, HSE06's gap may be too wide as well as too narrow, and the levels' depths err with it. The edges' error also passes into the formation energies of charged states, and of those with a shallow or localised carrier."]}, "run_times": {"this_property": ["Our DFT code, HSE06 single point with band energies (10 atoms, 4×4×4 k-mesh, bands at 3 k-points): 24 s on 16 vCPUs (AMD EPYC).", "Our DFT code, r²SCAN single point with band energies (10 atoms, 6×6×6 k-mesh, bands at 4 k-points): 11 s on 4 vCPUs (AMD EPYC).", "Our DFT code, r²SCAN DFPT Γ-point phonons, permittivity and Born charges with their ground state (10 atoms, 4×4×4 k-mesh, further k-points of its own for the field's response): 21 s on 16 vCPUs (Intel Xeon).", "pydefect, finite-size charge corrections, 20 runs: 2 to 3 s each on 4 vCPUs (AMD EPYC), summing to 49 s.", "Our DFT code, r²SCAN single point, 6 runs (60 atoms, 1 k-point): from 30 s to 2.3 min (spin-polarised, charged cell) on 4 vCPUs (Intel Xeon), summing to 6.8 min.", "Its runs, timed or not, include those on the perfect crystal, and any on an element, but not those behind its hull of competing phases."]}}